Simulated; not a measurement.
{"formula": "Li2NbF6", "space_group": "P-31m", "property": "relaxed structure and formation energy", "method": {"name": "r²SCAN", "program": "dft", "known_error": "On oxides and halides in our tests, it missed measured formation enthalpies by 0.07 eV per atom and volumes by 1% on average. Its competing phases and elements may have used any of our builds. Put on one zero, their energies agreed within 0.13 meV per atom in nine of ten, but about one magnetic run in fifty ended in another state."}, "notes": ["The hull is built from a list of measured and predicted phases of these elements, in the same method. Most of those were relaxed by a learned potential and then loosely by DFT, which in a few left the potential's cell as it was.", "In our tests the cohesive energies of 22 transition metals missed by 0.4 eV per atom on average, and a compound carries its elements' errors in proportion.", "The formation energy is relative to bcc Li, bcc Nb and F₂ molecules.", "Its gap is called direct or indirect in the zone of the magnetic cell, which is 4 times as large as the crystal's primitive cell and folds its bands.", "r²SCAN can choose the wrong magnetic order, or give one to a crystal that really has none."], "caution": "Some of these results are doubtful; see the notes after them.", "structure": {"cell": {"a": 4.914, "c": 4.628}, "sites": [["Li", "2c", "1/3", "2/3", 0], ["Nb", "1b", 0, 0, 0.5], ["F", "6k", 0.3251, 0, 0.2429]], "relaxed_in": "r²SCAN", "before_relaxation": {"source": "a measured one from the Crystallography Open Database", "space_group": "P-31m", "cell": {"a": 4.963, "c": 4.617}, "sites": [["Li", "2c", "1/3", "2/3", 0], ["Nb", "1b", 0, 0, 0.5], ["F", "6k", 0.329, 0, 0.241]]}}, "values": {"formation_energy_eV_per_atom": -3.258, "energy_above_hull_meV_per_atom": 2, "cohesive_energy_eV_per_atom": 4.91, "band_gap_eV": 0.74, "gap_is_direct": false, "least_direct_gap_eV": 0.78, "density_g_per_cm3": 3.79, "volume_Å3_per_atom": 10.75, "magnetic_order": "antiferromagnetic", "kind_of_order_is_decided_in_this_method": false, "net_moment_μB_per_formula_unit": 0.0, "dimensions_of_bonding": 3, "is_polar": false, "nearest_neighbours_Å": {"Nb–F": 1.99, "Li–F": 2.0}, "neighbours": {"Li": "6 F at 2.00 Å [LiF₆ octahedron]", "Nb": "6 F at 1.99 Å [NbF₆ octahedron]", "F": "1 Nb at 1.99 Å and 2 Li at 2.00 Å"}, "shortest_distances_of_other_pairs_Å": {"Li–Li": 2.84, "Li–Nb": 3.66}, "lowest_mixture_of_other_formulas": [{"formula": "LiNbF6", "space_group": "R-3", "share_of_atoms": 0.533, "formation_energy_eV_per_atom": -3.381, "structure_is_from": "the Materials Project"}, {"formula": "LiF", "space_group": "Fm-3m", "share_of_atoms": 0.311, "formation_energy_eV_per_atom": -3.171, "structure_is_from": "the Materials Project"}, {"formula": "Nb2F5", "space_group": "Im-3m", "share_of_atoms": 0.156, "formation_energy_eV_per_atom": -3.022, "structure_is_from": "the Materials Project"}], "energy_above_that_mixture_meV_per_atom": 2}, "measured": ["Measured at an unlisted temperature: a = 4.963 Å and c = 4.617 Å (Journal of Solid State Chemistry 62, 212, 1986; COD 1529839). The relaxed volume is 1.7% smaller. In the measured cell, the relaxed fractional coordinates put every atom within 0.03 Å of its measured place.", "Measured: volume 10.95 Å³/atom (diffraction)."], "notes_on_the_results": {"notes": ["A learned potential took the relaxation's first steps, and DFT finished it. Its relaxation looked for no distortion of lower symmetry, except any that an order of spins or orbitals brings. A separate calculation of its harmonic phonons, in the same method, gave an imaginary mode. That may mean that the crystal would distort at 0 K, but in a metal or a magnet it can also be only an error of that calculation. These values are for the structure as given.", "Through its 6 F, Li shares edges with 3 Li, and corners with 6 Nb. Through its 6 F, Nb shares corners with 12 Li.", "Another structure of this formula, one from the Materials Project in space group C2/m, is level with the crystal, and has nearly the same volume.", "The relaxed crystal is itself among the listed phases, one from the Materials Project, and the Materials Project or the COD lists a sample in its space group.", "The magnetic order is undecided, since the lowest states are too close to rank with confidence.", "In its magnetic order, a distortion strains the crystal by up to 1.5% and shifts atoms by up to 0.02 Å, which is averaged out in the structure that is given. Before that averaging, Nb has 6 F (4 at 1.98 and 2 at 2.02 Å).", "Without a U, the gap in r²SCAN of a compound with moments on an open d shell can be several times too narrow."]}, "run_times": {"relaxation_and_ground_state": ["r²SCAN single point, 7 runs (spin-polarised): from 5 s (9 atoms, 150 k-points, light settings) to 16 s (9 atoms, 384 k-points, light settings) on 4 vCPUs (AMD EPYC), summing to 65 s.", "r²SCAN single point (9 atoms, 1,100 k-points, spin-polarised): 12 s on 16 vCPUs (AMD EPYC).", "r²SCAN relaxation (9 atoms, 8×8×8 k-mesh, spin-polarised, 5 steps): 31 s on 16 vCPUs (AMD EPYC).", "r²SCAN single point, 3 runs (9 atoms, light settings): from 7 s (252 k-points) to 8 s (150 k-points, spin-polarised) on 4 vCPUs (AMD EPYC), summing to 22 s.", "r²SCAN single point, 12 runs (spin-polarised): from 6 s (18 atoms, 144 k-points, light settings) to 20 s (36 atoms, 128 k-points) on 16 vCPUs (AMD EPYC), summing to 2.2 min.", "r²SCAN relaxation, 3 runs (spin-polarised): from 10 s (9 atoms, 192 k-points, 9 steps) to 16 s (36 atoms, 63 k-points, 7 steps) on 16 vCPUs (AMD EPYC), summing to 41 s.", "r²SCAN single point with band energies, 2 runs (36 atoms, 128 k-points, spin-polarised): 26 s (bands at 55 k-points) and 41 s (bands at 120 k-points) on 16 vCPUs (AMD EPYC).", "Together these used 82 vCPU-minutes."]}}